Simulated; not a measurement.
{"formula": "C3H5N2NaO4S", "space_group": "P2_1/c", "property": "one free layer's structure and bands, and the energy to peel it off the crystal", "method": {"name": "r²SCAN+rVV10, with HSE06 for the gap that is marked so", "program": "dft", "known_error": "In our tests its exfoliation energies lay within the wide scatter of measurements for three crystals and 35% under the one measurement for a fourth, the gaps of 11 monolayers were on average a fifth narrower than tunnelling spectra give on a substrate (which itself narrows them), and the ionisation energies of three dichalcogenides were within 0.15 eV of the usual values on a substrate, so that with the narrow gaps their affinities came out 0.4 to 0.6 eV too large, while wide-gap BN's ionisation energy was 1.5 eV too small. Those tests were all without HSE06."}, "notes": ["Energies are for each Å² that the layer has in the crystal.", "The layers touch through hydrogen atoms and may be held by hydrogen bonds, which hold none of the crystals in our tests.", "The layer's values leave out spin–orbit coupling.", "The shortest contact between the crystal's layers is O–H.", "The layer was relaxed with about 14 Å of vacuum between its images, keeping its symmetry, and wasn't tested for distortions or unstable vibrations.", "The space group and the ground state are the bulk crystal's, as are the sizes of the errors in the later notes, though their warnings about the method hold for the layer too.", "The remaining notes are on the crystal's structure and ground state.", "The gap in r²SCAN+rVV10 is typically 20 to 30% too narrow, by our tests."], "caution": "Some of these results are doubtful; see the notes after them.", "values": {"exfoliation_energy_meV_per_Å2": null, "exfoliation_energy_without_relaxing_the_layer_meV_per_Å2": 58.9, "layer_band_gap_eV": null, "layer_spacing_in_the_crystal_Å": 9.2, "shortest_contact_between_layers_Å": 1.76}, "structure": {"free_layer": {"layer_group_in_its_standard_setting": "p2_1/b11", "cell": {"a": 6.678, "b": 9.296, "gamma": 90.0}, "columns": ["element", "x", "y", "height_Å"], "atoms": [["Na", 0.0429, 0.7475, -0.267], ["Na", 0.4571, 0.2475, -0.267], ["Na", 0.5429, 0.7525, 0.267], ["Na", 0.9571, 0.2525, 0.267], ["C", 0.62, 0.5752, -4.342], ["C", 0.88, 0.0752, -4.342], ["C", 0.5749, 0.1568, -3.906], ["C", 0.9251, 0.6568, -3.906], ["C", 0.7328, 0.0739, -3.375], ["C", 0.7672, 0.5739, -3.375], ["C", 0.2328, 0.4261, 3.375], ["C", 0.2672, 0.9261, 3.375], ["C", 0.0749, 0.3432, 3.906], ["C", 0.4251, 0.8431, 3.906], ["C", 0.12, 0.9248, 4.342], ["C", 0.38, 0.4248, 4.342], ["O", 0.5533, 0.4238, -1.787], ["O", 0.9467, 0.9238, -1.787], ["O", 0.5845, 0.8842, -1.778], ["O", 0.9155, 0.3842, -1.778], ["O", 0.1936, 0.1661, -1.53], ["O", 0.3064, 0.6661, -1.53], ["O", 0.7231, 0.1007, -0.807], ["O", 0.7769, 0.6007, -0.807], ["O", 0.2231, 0.3993, 0.807], ["O", 0.2769, 0.8993, 0.807], ["O", 0.6936, 0.3339, 1.53], ["O", 0.8064, 0.8339, 1.53], ["O", 0.0845, 0.6158, 1.778], ["O", 0.4155, 0.1158, 1.778], ["O", 0.0533, 0.0762, 1.787], ["O", 0.4467, 0.5762, 1.787], ["N", 0.6939, 0.655, -5.351], ["N", 0.8061, 0.155, -5.351], ["N", 0.6202, 0.2061, -5.114], ["N", 0.8798, 0.7061, -5.114], ["N", 0.1202, 0.2939, 5.114], ["N", 0.3798, 0.7939, 5.114], ["N", 0.1939, 0.845, 5.351], ["N", 0.3061, 0.345, 5.351], ["H", 0.6259, 0.6795, -6.218], ["H", 0.8741, 0.1795, -6.218], ["H", 0.0248, 0.0244, -4.375], ["H", 0.4752, 0.5244, -4.375], ["H", 0.0665, 0.6825, -3.441], ["H", 0.4335, 0.1825, -3.441], ["H", 0.105, 0.233, -1.981], ["H", 0.395, 0.733, -1.981], ["H", 0.1317, 0.0717, -1.631], ["H", 0.3683, 0.5717, -1.631], ["H", 0.6317, 0.4283, 1.631], ["H", 0.8683, 0.9283, 1.631], ["H", 0.605, 0.267, 1.981], ["H", 0.895, 0.767, 1.981], ["H", 0.5665, 0.8175, 3.441], ["H", 0.9335, 0.3175, 3.441], ["H", 0.5248, 0.4756, 4.375], ["H", 0.9752, 0.9756, 4.375], ["H", 0.1259, 0.8205, 6.218], ["H", 0.3741, 0.3205, 6.218], ["S", 0.7465, 0.989, -1.826], ["S", 0.7535, 0.489, -1.826], ["S", 0.2465, 0.511, 1.826], ["S", 0.2535, 0.011, 1.826]], "relaxed_in": "r²SCAN+rVV10"}, "bulk_crystal": {"cell": {"a": 10.268, "b": 6.893, "c": 10.064, "beta": 116.43}, "sites": [["Na", "4e", 0.0058, 0.0168, 0.2644], ["C", "4e", 0.3527, 0.7038, 0.5949], ["C", "4e", 0.4107, 0.7156, 0.0045], ["C", "4e", 0.466, 0.6005, 0.7027], ["O", "4e", 0.0832, 0.7481, 0.9219], ["O", "4e", 0.1528, 0.5483, 0.643], ["O", "4e", 0.1584, 0.2266, 0.9183], ["O", "4e", 0.176, 0.6013, 0.1656], ["N", "4e", 0.4193, 0.125, 0.8251], ["N", "4e", 0.4498, 0.2356, 0.946], ["H", "4e", 0.1517, 0.1721, 1.0041], ["H", "4e", 0.2627, 0.2403, 0.9484], ["H", "4e", 0.3207, 0.0565, 0.7706], ["H", "4e", 0.3556, 0.6254, 0.9079], ["H", "4e", 0.4714, 0.512, 0.793], ["S", "4e", 0.178, 0.7274, 0.58]], "relaxed_in": "r²SCAN+rVV10", "starting_structure": "a measured one from the Crystallography Open Database"}}, "ground_state": {"method": "r²SCAN+rVV10", "program": "dft", "energy_above_hull_meV_per_atom": 185, "magnetic_order": "none"}, "notes_on_the_results": {"notes": ["As the free layer relaxes it breaks or forms bonds (H–Na goes from 3.17 to 2.46 Å), so it's no longer the crystal's layer. The state of the free layer is in doubt, since its cell was still changing at our limit on its steps. So the relaxed layer's figures are unreliable, and none is given as a value. Its structure is given as its runs left it.", "The layer changes its shape when it's freed, with atoms moving by up to 1.5 Å.", "Where the edges lie is less sure than the gap, since other valleys may come close.", "In HSE06, by the DFT code, at the same positions and without spin–orbit coupling, the layer's gap is 5.67 eV, direct or nearly so. The crystal's gap in HSE06 is 6.27 eV.", "The lowest empty level lies so near the vacuum's that it may be a diffuse state, which spreads out from the layer's faces. Its depth, and so the gap and the affinity, can depend much on the functional."]}, "run_times": {"this_property": ["r²SCAN+rVV10 single point, 14 runs (64 atoms): from 8 s (36 k-points) to 20 s (12 k-points, cell with vacuum) on 16 vCPUs (AMD EPYC), summing to 3.5 min.", "r²SCAN+rVV10 relaxation in a fixed cell, 13 runs (64 atoms): from 27 s (36 k-points, 11 steps) to 1.9 min (12 k-points, cell with vacuum, 21 steps) on 16 vCPUs (AMD EPYC), summing to 14 min.", "r²SCAN+rVV10 single point with band energies, 2 runs (64 atoms, 12 k-points, cell with vacuum): 24 s (bands at 10 k-points) and 53 s (bands at 36 k-points) on 16 vCPUs (AMD EPYC).", "HSE06 single point with band energies (64 atoms, 4 k-points, bands at 1 k-point, cell with vacuum): 50 s on 32 vCPUs (AMD EPYC).", "HSE06 single point with band energies (64 atoms, 12 k-points, bands at 6 k-points): 43 s on 16 vCPUs (AMD EPYC).", "Together these used 5.6 vCPU-hours."]}}